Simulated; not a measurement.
{"formula": "MgRhAl2", "space_group": "Cmcm", "property": "orbital make-up of the electronic states", "method": {"name": "r²SCAN, with Löwdin's projections of the states", "program": "our DFT code", "known_error": "In our tests on 61 crystals, our DFT code and VASP agreed within 0.05 eV on a centre and 1 point on a share nine times in ten, but another choice of orbitals often changes a share by 10 to 60% of itself, and typically moves a centre by 0.1 eV, or by 0.3 for an early metal's d and 0.7 for a metal's p."}, "notes": ["Our DFT code projects the states on free atoms' orbitals, made orthogonal by Löwdin's method, and our own script averages over energy, so counts and shares are approximate.", "A shell's centre is the mean energy of the middle 80% of its filled states, over all its element's atoms, and its marks are the means around their 10% and 90% points. Its count includes its share of the bonds, so a formally empty shell has one too.", "Energies are from the Fermi level, and states are counted down to −12 eV, or −17 for Al 3p. A shell may have gaps between its marks, so its centre is a mean and needn't be a level. Weight in a distant band can pull a mark far out, and the centre too.", "Densities of states are of both spins, and are converged to about 5%, except beside narrow peaks and in dips. Those at the Fermi level are averaged over about 0.1 eV, so beside a steep edge they take in its tail.", "The rest of the states lies in shells that aren't named, such as most elements' outer s, or in no orbital, as between the atoms. Most metals' empty p shells aren't projected on, so their neighbours' counts and shares take in part of that weight."], "structure": {"cell": {"a": 3.911, "b": 9.303, "c": 7.344}, "sites": [["Mg", "4c", 0, 0.0576, 0.25], ["Rh", "4c", 0, 0.7711, 0.25], ["Al", "8f", 0, 0.3513, 0.0575]], "relaxed_in": "r²SCAN", "starting_structure": "a calculated one from the Alexandria database"}, "values": {"filled_shells": {"Rh 4d": {"electrons_per_atom": 8.7, "centre_eV": -2.96, "lower_mark_eV": -4.7, "upper_mark_eV": -1.5}, "Al 3p": {"electrons_per_atom": 2.4, "centre_eV": -3.39, "lower_mark_eV": -6.8, "upper_mark_eV": -0.5}}, "states_at_the_fermi_level_per_eV_per_atom": 0.38, "mean_states_per_eV_per_atom_in_ranges_from_the_fermi_level": {"−1.5 to 0 eV": 0.4, "−0.3 to 0 eV": 0.36, "0 to 0.3 eV": 0.36, "0 to 1.5 eV": 0.32}, "shares_at_the_fermi_level_percent": {"Al 3p": 58, "Rh 4d": 23, "the rest": 19}, "states_at_the_fermi_level_per_eV_per_atom_of_its_element": {"Rh 4d": 0.34, "Al 3p": 0.43}}, "ground_state": {"method": "r²SCAN", "program": "our DFT code", "energy_above_hull_meV_per_atom": 58, "magnetic_order": "none"}, "notes_on_the_results": {"notes": ["Within 1.5 eV of the Fermi level the density of states, per eV and atom and averaged over about 0.1 eV, is highest (0.48) at −0.75 eV. Within 1.5 eV of the Fermi level it is lowest (0.27) at +1.45 eV."]}, "run_times": {"this_property": ["Our DFT code, r²SCAN single point with density of states (8 atoms, 500 k-points, 2,916-point k-mesh for the density of states): 17 s on 16 vCPUs (AMD EPYC)."]}}